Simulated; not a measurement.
{"property": "adsorption energy", "adsorbate": "disilazane", "adsorbate_name": "disilazane", "adsorbate_formula": "H7NSi2", "surface": "α-cristobalite SiO₂(101) with 4.9 single silanols per nm²", "series": ["Adsorption of disilazane on the metals, nitrides and oxides that meet in selective deposition, changing the surface"], "definition": "The energy of the slab with one adsorbate, less those of the relaxed clean slab and the free adsorbate, so that a negative one means binding. It has no zero-point, thermal or spin–orbit term.", "method": "Plane-wave PAW DFT, with a dipole correction and Gaussian smearing of 0.01 eV, extrapolated to none. r²SCAN+rVV10 relaxed the slabs at a cutoff of 570 eV with the Γ point. rev-vdW-DF2, RPBE-D3, HSE06-D3 and ωB97M-V are self-consistent single points on those structures, at 510 eV (570 for ωB97M-V). D3 is the dftd3 library's, with zero damping for RPBE and Becke–Johnson damping for HSE06. The free adsorbate is in a box, at Γ, relaxed from a conformer that the learned potential OrbMol chose. The DFT code's cutoffs are the middle of a smooth edge, and its single points have its search for lower electronic states. The slab's runs have no spin, and that with the adsorbate was tested for a magnetic state.", "slab": "The slab was cut from the bulk crystal, with two sheets of tetrahedra. Its lowest layers are held at the bulk's places, and their cut bonds are capped with H. Its top was annealed with the learned potential PET-MAD-S 1.6, and r²SCAN+rVV10 then chose among several forms. Its cell has 64 O, 32 Si and 16 H, and one adsorbate on one side, which is 0.61 per nm².", "search": "The learned potential PET-MAD with D3 proposed poses from 80 starts and 48 further moves. DFT took a few steps in 10 trials, and went on to relax 4. The search was for the whole molecule, and didn't look for its reactions, whose products may lie much lower. Starts were put in contact, so a barrier may lie between the gas and a structure here.", "known_errors": "Against 14 measured energies of small molecules on hydroxylated silica, r²SCAN+rVV10 failed our check. It missed them by 0.51 eV on average (95% of their mean), mostly binding too strongly, and changes between like cases by 0.30 eV (326%). The other methods' errors in the energies were 83% in rev-vdW-DF2, 78% in RPBE-D3, 101% in HSE06-D3 and 93% in ωB97M-V. All but one of those cases set a powder against the best site of a small patch of glass, which has deep hollows and strained Si. They leave out additions across a Si–O bond, by a rule made after the first results. On quartz, the one crystal, r²SCAN+rVV10's error was 5%. None of those adsorbates had Si. In 76 adsorptions of molecules on silicon and, less often, its oxide and nitride, mostly weak ones, the mean differences from our values corrected to CCSD(T) were 8% (0.05 eV) for r²SCAN+rVV10, 10% for rev-vdW-DF2, 12% for ωB97M-V, 15% for RPBE-D3 and 17% for HSE06-D3. In 70 random cases, two searches that were at least as thorough as this one differed by over 0.05 eV in five (by up to 1.2 eV, or about 50%), and in a sixth only one of them found a minimum with the molecule whole. So a lower structure is missed in a few per cent or more. In 25 cases, 1.3 to 2 times the area moved the energy by 0.02 eV on average (1%), and 0.19 at most. In 27 cases on nine crystalline faces, a slab half as thick again moved it by 0.01 eV on average (1%) and 0.08 at most, but on rutile TiO₂(110) the thickness moved it by up to 0.3 eV (12%).", "adsorption_energy_eV": {"r²SCAN+rVV10": -0.64, "rev-vdW-DF2": -0.6, "RPBE-D3": -0.6, "HSE06-D3": -0.7, "ωB97M-V": -0.61}, "agreement": "The 5 functionals agree on the sign. They span 0.10 eV, or 16% of r²SCAN+rVV10's value.", "log10_of_the_desorption_rate_per_s": {"about": "Only an estimate, which takes the binding energy for the barrier. Its prefactor of 1e16 per second is assumed, and could be off by two or three powers of ten. Each 0.1 eV of error in the energy is about another, and r²SCAN+rVV10 mostly binds too strongly, so the true rate is probably higher, and may lie outside the range. A reaction may come first.", "150 °C": {"r²SCAN+rVV10": 8, "range_over_the_functionals": [8, 9]}, "300 °C": {"r²SCAN+rVV10": 10, "range_over_the_functionals": [10, 11]}}, "in_r²SCAN+rVV10": {"geometry": {"about": "A bond here is a distance within 0.4 Å of the sum of two covalent radii, or 0.3 Å with H.", "binding": "No atom of it is within bonding distance of the surface. It donates 1 hydrogen bond and accepts 1 hydrogen bond.", "hydrogen_bonds_ang": [{"surface O–H···N": 1.77}, {"adsorbate N–H···O": 2.27}], "height_of_its_lowest_N_over_the_outermost_O_ang": 1.53, "its_most_changed_bonds_free_and_adsorbed_ang": {"Si–N": [[1.724, 1.75], [1.724, 1.744]]}, "largest_move_in_the_slab_but_for_H_ang": {"O": 0.25}, "shortest_distance_to_its_periodic_images_ang": 8.14}, "parts_of_the_energy_eV": {"straining_the_slab": 0.2, "straining_the_adsorbate": 0.06, "joining_the_two_in_those_shapes": -0.9}, "rVV10's_term_within_the_whole_eV": -0.22, "bader_charges_e": {"net_on_the_adsorbate's_atoms": 0.07, "at_its_closest_bonds_before_and_after": {"surface H (which had bonds to 1 O)": [0.62, 0.63], "adsorbate N (which had bonds to 1 H and 2 Si)": [-1.99, -1.99], "adsorbate H (which had bonds to 1 N)": [0.39, 0.43], "surface O (which had bonds to 1 H and 1 Si)": [-1.45, -1.46]}}, "dipole_of_the_free_adsorbate_debye": 0.92, "shift_of_the_vacuum_level_on_adsorption_eV": -0.09, "other_relaxed_structures": [{"binding": "No atom of it is within bonding distance of the surface. It accepts 1 hydrogen bond.", "energy_from_the_same_zero_eV": -0.63}], "structure": {"about": "In Å, from the slab's nearest atom, with z along the outward normal.", "cell_ang": [[12.857, 0.0, 0.0], [-2.052, 12.692, 0.0], [0.0, 0.0, 29.0]], "adsorbate": ["Si -0.02 -1.58 2.22", "N 1.08 -0.98 1.00", "Si 2.44 0.05 1.35", "H -0.06 -0.55 3.29", "H -1.37 -1.73 1.63", "H 0.41 -2.88 2.78", "H 1.34 -1.71 0.33", "H 3.08 0.43 0.07", "H 1.90 1.26 2.03", "H 3.45 -0.58 2.24"], "nearest_atoms_of_the_slab": ["H 0.00 0.00 0.00", "O 3.22 -2.69 -0.50", "H -1.00 -2.30 -0.68", "O -0.41 -3.04 -0.86", "O -0.69 0.49 -0.52", "H 3.19 -3.65 -0.45", "O 2.09 -1.17 -2.32", "O 4.69 -1.01 -1.91", "Si 3.42 -2.02 -1.96", "O 3.46 2.35 -2.61", "H -2.95 0.20 -0.56", "O 0.95 2.16 -1.88", "Si -0.49 -3.66 -2.37", "O 5.23 3.42 -0.90", "Si 0.91 -1.18 -3.43", "O 5.84 1.34 -2.45", "Si 5.01 2.72 -2.36"]}}, "orbital_levels_from_the_vacuum_eV": {"about": "A thin slab's edges differ from a thick crystal's, and may be those of either face. An empty level within 1.2 eV of the vacuum is left out.", "r²SCAN+rVV10": {"clean_slab_over_the_whole_zone": {"highest_filled": -8.31, "lowest_empty": -1.59}, "free_adsorbate": {"highest_filled": -6.48}, "with_the_adsorbate_on_the_mesh": {"highest_filled": -7.14, "lowest_empty": -1.51, "shares_of_those_on_the_adsorbate": [0.87, 0.09]}}, "HSE06": {"clean_slab_over_the_whole_zone": {"highest_filled": -9.17, "lowest_empty": -1.4}, "free_adsorbate": {"highest_filled": -7.15}, "with_the_adsorbate_on_the_mesh": {"highest_filled": -7.77, "lowest_empty": -1.3, "shares_of_those_on_the_adsorbate": [0.88, 0.12]}}}, "runs_below": "They are those on the slab with its adsorbate, and any that ran out of memory. The references' had like inputs, and are left out with their warnings. The first steps were stopped after six on purpose, which the DFT code can call a failure.", "run_times": ["search for poses with the learned potential PET-MAD-S 1.6.0 and D3 (122 atoms): 1,840 s on 16 vCPUs (AMD EPYC).", "r²SCAN+rVV10 first steps from several poses in the DFT code, 3 runs (122 atoms): 187 to 374 s each on 8 vCPUs (AMD EPYC).", "r²SCAN+rVV10 relaxation, 4 runs (122 atoms): 70 to 137 s each on 8 vCPUs (AMD EPYC, Intel Xeon).", "r²SCAN+rVV10 single point, 2 runs (122 atoms): 175 to 251 s each on 8 vCPUs (AMD EPYC).", "rev-vdW-DF2 and RPBE single points (122 atoms): 46 s on 8 vCPUs (AMD EPYC).", "HSE06 single point (122 atoms): 11 s on one H200.", "ωB97M-V single point (122 atoms): 17 s on one H200."]}